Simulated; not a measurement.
{"material": "amorphous SiO₂/largely crystalline HfO₂ with an oxide layer of 75% Be and 25% Ta", "family": "dipole layers between amorphous silica and largely crystalline hafnia", "design": {"dopant": "Be", "codopant": "Ta", "share": 25}, "added_cations_1e14_per_cm2": {"Be": 5.44, "Ta": 1.81}, "method": "Learned potentials made this structure. NEP89 quenched the two films, and PET-MAD relaxed them, and then, with every mass set to 25 u, melted the middle of the stack at 5000 K, held it at 3200 K for 4.5 ps, cooled it to 1400 K in 9 ps and then to 100 K, and relaxed it. r²SCAN at 500 eV (PAW, Γ point, dipole correction) then relaxed it for up to 12 steps, towards 0.12 eV/Å. Atoms tagged 0 stayed where the potentials put them, and those tagged 2 moved as one body. The undoped stacks' and crystalline oxides' values were calculated beforehand in the DFT code, with the same PAW files. A threshold shift is the vacuum step of a blank, which is the same stack with a layer of HfO₂, less this stack's.", "check_against_measurements": "This method missed its check: for six elements, differences between mean shifts were 0.32 V off, where 0.25 was allowed and predicting no change gives 0.44. That supports a large change's direction, and not its size. The other quantities are unchecked. No measured shift was compared for Be.", "limits": "There is no silicon channel, gate metal or fixed charge, and the layer was put at the interface by hand. The potentials have no explicit long-range electrostatics. PET-MAD's energies favour large dipoles more than r²SCAN's do, so it probably exaggerates differences between layers. The slab's free faces can set its gap. The melt's height is fixed by an assumed volume for each oxide, which the added thickness mostly repeats.", "note": "This is one small glass. Its step scatters from glass to glass by 0.6 to 1.2 V, depending on the layer, so only the mean of many is a prediction. A state's shares are as the DFT code divides it among the atoms, and another division would give other shares.", "zero_of_the_shifts": "The blank only adds HfO₂ to HfO₂, which should shift nothing, yet its vacuum step lies 0.26 ± 0.05 V from that of the stack with no layer, for an unknown cause. So the zero of these shifts is unsure by about that much, and those from the blank were mostly more negative than the measured ones.", "threshold_shift_of_all_cells_V": {"mean": 0.172, "standard_error": 0.075, "cells": 128, "mean_from_the_stack_with_no_layer": 0.437}, "r2SCAN": {"vacuum_step_hafnia_less_silica_eV": -1.28, "slab_gap_eV": 3.786, "highest_filled_state_shares": {"Si": 0.0, "O": 0.96, "Hf": 0.04, "Be": 0.0, "Ta": 0.0}, "lowest_empty_state_shares": {"Si": 0.0, "O": 0.35, "Hf": 0.16, "Be": 0.0, "Ta": 0.48}, "threshold_shift_V": -0.695, "largest_force_left_eV_per_angstrom": 0.054, "dopants": {"Be": {"effective_coordination_number": 3.48, "oxygen_bond_angstrom": 1.617, "share_of_its_oxygens_on_Si": 0.75, "share_of_its_oxygens_on_Hf": 0.5}, "Ta": {"effective_coordination_number": 5.43, "oxygen_bond_angstrom": 1.986, "share_of_its_oxygens_on_Si": 0.25, "share_of_its_oxygens_on_Hf": 0.75}}, "Si_O_Si_bridges": 39, "oxygens_on_one_Si": 18, "O_O_bonds": 0}, "structure_from_the_learned_potentials": {"cell_angstrom": [10.5, 10.5, 28.0], "elements": "Si Si O O O Si O Si Si O O Si O O Si O O O O O O Si O O Si Si Si Si O O O Si O O O O Si O Si O O O O O Si O O O Si O O Si O Si O O Si O O O Si O Si O O O O O Si O Si O O O O Hf O Hf O Hf O O Hf O Hf Hf O O Hf O O O Hf O Hf O Hf O O O Hf O Hf O Hf Hf O Hf O O O O O O O O O O O O Hf O O O O Hf Hf O O Hf O O O Hf Hf Hf O Hf O O Hf O O O O Be O O Be Be O O Be O O Be O Ta O Ta Be O O", "tags": "0110110001000111101101101011110110011101111111001001001110100000110001002121111122221222211212122111112211122121112121212212121212222122211122111111111111111111111", "positions_angstrom": [[5.265, 9.789, 6.165], [7.441, 5.841, 9.191], [4.102, 6.334, 10.984], [4.364, 3.748, 6.57], [0.343, 6.495, 10.377], [4.391, 4.974, 11.792], [2.082, 4.79, 7.22], [4.171, 7.804, 8.178], [0.012, 1.104, 6.892], [5.643, 8.302, 12.047], [4.382, 6.175, 7.898], [0.307, 8.926, 5.9], [2.952, 1.602, 7.375], [9.035, 2.668, 12.617], [10.095, 7.837, 10.892], [6.652, 3.16, 13.29], [8.515, 5.326, 10.317], [5.263, 8.869, 7.542], [0.167, 4.068, 11.258], [5.533, 8.198, 16.869], [6.665, 4.502, 8.691], [5.15, 7.506, 10.704], [1.791, 2.938, 9.097], [0.81, 10.486, 6.004], [7.229, 0.253, 14.282], [8.231, 9.89, 6.137], [1.378, 9.254, 12.651], [8.827, 6.774, 13.516], [5.109, 3.939, 10.763], [2.516, 1.723, 12.472], [0.596, 0.721, 8.39], [7.506, 2.27, 12.202], [0.086, 3.549, 17.304], [3.448, 6.298, 5.529], [4.139, 8.991, 5.239], [9.174, 7.622, 12.201], [3.308, 0.598, 11.538], [7.165, 2.502, 10.624], [2.056, 1.378, 8.708], [4.895, 0.527, 11.697], [9.172, 8.371, 9.704], [3.623, 4.388, 17.25], [6.456, 6.911, 9.913], [5.362, 5.561, 12.997], [10.112, 5.081, 10.136], [5.752, 5.04, 15.664], [1.498, 8.148, 5.109], [10.365, 4.466, 8.697], [10.039, 3.907, 12.739], [6.758, 9.815, 5.479], [2.825, 8.132, 7.32], [6.061, 3.291, 9.651], [8.307, 6.558, 7.99], [2.994, 7.885, 5.712], [4.231, 8.356, 9.683], [2.796, 0.709, 9.978], [3.718, 3.601, 15.774], [8.932, 0.849, 6.529], [0.706, 8.91, 11.228], [9.318, 9.075, 5.211], [3.603, 5.219, 6.79], [0.397, 2.699, 6.782], [4.455, 2.186, 7.176], [5.073, 0.924, 6.34], [1.874, 1.397, 18.484], [2.991, 4.361, 12.165], [5.297, 2.321, 8.576], [10.45, 8.149, 7.319], [1.056, 3.74, 7.89], [7.331, 7.227, 14.014], [9.045, 8.014, 8.148], [8.076, 9.159, 7.57], [1.965, 5.452, 22.831], [8.369, 9.759, 14.868], [8.961, 5.452, 22.828], [1.487, 1.166, 14.575], [7.409, 6.101, 17.925], [3.607, 8.021, 18.326], [4.671, 7.378, 14.418], [7.114, 2.229, 19.006], [8.954, 2.642, 22.887], [1.96, 0.201, 22.837], [0.212, 1.493, 22.465], [0.216, 0.24, 20.881], [0.228, 2.338, 18.902], [8.968, 9.331, 21.368], [8.966, 0.203, 22.839], [0.211, 2.966, 21.079], [3.713, 6.742, 22.463], [1.184, 5.49, 15.624], [5.506, 9.116, 19.249], [5.463, 7.891, 22.89], [5.589, 4.987, 17.793], [5.458, 0.201, 22.824], [1.031, 7.471, 15.484], [7.221, 0.234, 20.881], [1.964, 4.079, 21.36], [7.086, 3.411, 17.32], [3.432, 4.773, 14.676], [2.259, 2.904, 15.588], [4.256, 9.048, 15.432], [5.447, 1.348, 18.606], [8.958, 4.077, 21.361], [7.199, 5.488, 20.881], [8.871, 4.674, 17.396], [3.635, 0.63, 18.82], [2.864, 7.734, 16.388], [5.456, 4.081, 21.364], [1.965, 2.644, 22.888], [10.248, 6.15, 17.858], [1.963, 7.894, 22.889], [2.08, 6.669, 18.65], [0.546, 10.441, 13.336], [8.936, 8.731, 19.153], [7.218, 8.212, 21.078], [2.039, 9.136, 19.256], [5.458, 5.449, 22.842], [8.886, 3.642, 19.239], [3.701, 0.232, 20.876], [0.91, 3.506, 13.574], [5.464, 9.323, 21.36], [5.456, 2.642, 22.888], [0.245, 8.768, 17.01], [3.714, 8.208, 21.07], [9.519, 7.343, 14.9], [3.708, 1.492, 22.457], [1.607, 4.973, 17.688], [3.71, 2.956, 21.062], [3.779, 9.881, 17.362], [7.212, 6.741, 22.465], [0.216, 8.212, 21.068], [0.218, 5.489, 20.876], [7.206, 2.962, 21.069], [0.269, 7.868, 18.85], [0.216, 6.745, 22.459], [1.965, 9.33, 21.362], [3.717, 5.485, 20.879], [9.294, 10.231, 16.825], [0.08, 0.851, 15.935], [2.86, 10.378, 14.919], [7.209, 1.495, 22.459], [8.968, 7.892, 22.891], [5.705, 3.807, 19.324], [8.426, 4.282, 15.467], [5.105, 6.664, 18.732], [5.824, 7.19, 13.332], [1.636, 3.857, 19.289], [7.945, 8.527, 16.829], [1.807, 4.35, 14.701], [2.145, 3.204, 12.392], [9.321, 5.266, 13.215], [5.774, 9.972, 14.155], [8.101, 8.193, 15.236], [2.871, 9.669, 12.198], [7.421, 0.712, 12.717], [5.482, 9.859, 12.485], [8.908, 1.14, 18.285], [6.778, 3.389, 15.176], [1.48, 7.981, 13.674], [6.771, 7.962, 18.257], [4.684, 5.756, 14.484], [4.952, 2.607, 15.652], [7.336, 1.487, 15.334]]}, "structure_after_r2SCAN": {"cell_angstrom": [10.5, 10.5, 28.0], "elements": "Si Si O O O Si O Si Si O O Si O O Si O O O O O O Si O O Si Si Si Si O O O Si O O O O Si O Si O O O O O Si O O O Si O O Si O Si O O Si O O O Si O Si O O O O O Si O Si O O O O Hf O Hf O Hf O O Hf O Hf Hf O O Hf O O O Hf O Hf O Hf O O O Hf O Hf O Hf Hf O Hf O O O O O O O O O O O O Hf O O O O Hf Hf O O Hf O O O Hf Hf Hf O Hf O O Hf O O O O Be O O Be Be O O Be O O Be O Ta O Ta Be O O", "tags": "0110110001000111101101101011110110011101111111001001001110100000110001002121111122221222211212122111112211122121112121212212121212222122211122111111111111111111111", "positions_angstrom": [[5.265, 9.789, 6.165], [7.434, 5.84, 9.18], [4.036, 6.209, 10.913], [4.364, 3.748, 6.57], [0.313, 6.376, 10.489], [4.272, 4.842, 11.729], [2.082, 4.79, 7.22], [4.171, 7.804, 8.178], [0.012, 1.104, 6.892], [5.501, 8.123, 12.085], [4.382, 6.175, 7.898], [0.307, 8.926, 5.9], [2.952, 1.602, 7.375], [8.925, 2.488, 12.658], [10.024, 7.719, 10.935], [6.497, 2.927, 13.271], [8.476, 5.301, 10.314], [5.263, 8.869, 7.542], [0.006, 3.881, 11.223], [5.314, 7.862, 16.908], [6.665, 4.502, 8.691], [5.082, 7.393, 10.69], [1.796, 2.937, 9.091], [0.81, 10.486, 6.004], [7.074, 0.021, 14.232], [8.231, 9.89, 6.137], [1.304, 9.11, 12.691], [8.685, 6.592, 13.493], [5.087, 3.856, 10.743], [2.454, 1.586, 12.554], [0.596, 0.721, 8.39], [7.412, 2.085, 12.193], [-0.19, 3.163, 17.28], [3.448, 6.298, 5.529], [4.139, 8.991, 5.239], [9.057, 7.482, 12.21], [3.226, 0.492, 11.568], [7.138, 2.418, 10.617], [2.056, 1.378, 8.708], [4.81, 0.375, 11.728], [9.16, 8.291, 9.718], [3.416, 4.149, 17.246], [6.425, 6.879, 9.913], [5.196, 5.374, 12.988], [10.063, 4.995, 10.157], [5.498, 4.743, 15.676], [1.498, 8.148, 5.109], [10.365, 4.466, 8.697], [9.921, 3.735, 12.716], [6.758, 9.815, 5.479], [2.825, 8.132, 7.32], [6.076, 3.268, 9.641], [8.307, 6.558, 7.99], [2.994, 7.885, 5.712], [4.202, 8.31, 9.696], [2.742, 0.69, 10.007], [3.543, 3.411, 15.75], [8.932, 0.849, 6.529], [0.628, 8.793, 11.273], [9.318, 9.075, 5.211], [3.603, 5.219, 6.79], [0.397, 2.699, 6.782], [4.455, 2.186, 7.176], [5.073, 0.924, 6.34], [1.589, 0.983, 18.53], [2.865, 4.209, 12.029], [5.297, 2.321, 8.576], [10.45, 8.149, 7.319], [1.056, 3.74, 7.89], [7.174, 6.998, 13.989], [9.045, 8.014, 8.148], [8.076, 9.159, 7.57], [1.672, 4.945, 22.842], [8.201, 9.503, 14.812], [8.668, 4.945, 22.838], [1.39, 0.961, 14.635], [7.185, 5.762, 17.911], [3.396, 7.63, 18.319], [4.513, 7.144, 14.431], [6.832, 1.836, 18.974], [8.661, 2.135, 22.898], [1.667, -0.306, 22.848], [-0.081, 0.986, 22.476], [-0.077, -0.267, 20.892], [-0.058, 1.951, 18.879], [8.674, 8.824, 21.378], [8.673, -0.304, 22.85], [-0.082, 2.459, 21.09], [3.42, 6.234, 22.474], [0.959, 5.259, 15.639], [5.252, 8.713, 19.274], [5.169, 7.384, 22.901], [5.368, 4.644, 17.836], [5.165, -0.306, 22.834], [0.864, 7.239, 15.489], [6.928, -0.273, 20.892], [1.671, 3.572, 21.371], [6.837, 3.059, 17.304], [3.221, 4.556, 14.628], [2.039, 2.751, 15.652], [4.11, 8.779, 15.488], [5.165, 0.958, 18.612], [8.665, 3.57, 21.372], [6.906, 4.981, 20.892], [8.62, 4.306, 17.418], [3.354, 0.232, 18.875], [2.686, 7.451, 16.355], [5.163, 3.574, 21.375], [1.672, 2.137, 22.899], [9.992, 5.74, 17.908], [1.67, 7.387, 22.9], [1.825, 6.293, 18.562], [0.459, 10.302, 13.355], [8.589, 8.178, 19.177], [6.924, 7.705, 21.089], [1.789, 8.702, 19.269], [5.165, 4.942, 22.853], [8.609, 3.213, 19.247], [3.408, -0.275, 20.887], [0.803, 3.373, 13.538], [5.17, 8.816, 21.371], [5.162, 2.135, 22.899], [-0.002, 8.435, 17.04], [3.421, 7.701, 21.081], [9.351, 7.145, 14.891], [3.415, 0.985, 22.468], [1.349, 4.565, 17.664], [3.417, 2.449, 21.074], [3.542, 9.522, 17.41], [6.919, 6.234, 22.476], [-0.077, 7.705, 21.079], [-0.076, 4.982, 20.887], [6.912, 2.455, 21.08], [0.014, 7.462, 18.841], [-0.077, 6.238, 22.47], [1.671, 8.823, 21.373], [3.424, 4.978, 20.89], [9.097, 9.942, 16.73], [-0.05, 0.56, 15.95], [2.738, 10.173, 14.987], [6.915, 0.988, 22.47], [8.675, 7.385, 22.902], [5.441, 3.398, 19.32], [8.184, 4.041, 15.471], [4.902, 6.303, 18.773], [5.663, 6.983, 13.339], [1.356, 3.449, 19.278], [7.695, 8.274, 16.801], [1.609, 4.165, 14.718], [2.074, 3.059, 12.434], [9.191, 5.088, 13.2], [5.616, 9.755, 14.145], [7.898, 7.938, 15.224], [2.792, 9.546, 12.223], [7.332, 0.522, 12.695], [5.271, 9.654, 12.517], [8.646, 0.738, 18.24], [6.562, 3.115, 15.161], [1.367, 7.829, 13.708], [6.602, 7.619, 18.288], [4.498, 5.529, 14.461], [4.713, 2.341, 15.584], [7.158, 1.228, 15.318]]}, "run_times": ["melt and quench of 2 cells with the learned potential PET-MAD, 64 runs (163 atoms): 3,108 to 7,064 s each on 4 vCPUs (AMD EPYC).", "r²SCAN relaxation, 128 runs (163 atoms): 104 to 1,560 s each on 16 vCPUs (AMD EPYC, Intel Xeon).", "HSE06 single point, 4 runs (163 atoms): 369 to 661 s each on 16 vCPUs (AMD EPYC, Intel Xeon)."]}